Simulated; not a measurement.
{"formula": "TaV5Mo2", "space_group": "I4/mmm", "property": "plasma frequency and Fermi velocity", "method": {"name": "r²SCAN", "program": "The DFT code and BoltzTraP2 26.3.1", "known_error": "In our tests on 28 metals, its plasma frequencies missed the measured ones by 13% in the median and were mostly too high, most of all in the magnets Fe and FeSn, at 1.7 and 2.6 times the measured."}, "notes": ["BoltzTraP2 interpolated the bands from 405 irreducible k-points. The sums over the Fermi surface are at 300 K, without spin–orbit coupling. The plasma frequency is Drude's, unscreened. All electrons are taken to have one mean free path λ, which isn't calculated. Correlations that make electrons heavier are left out.", "These are the figures of the magnetic order that is given, and can change much with that order.", "The remaining notes are on the crystal's structure and ground state.", "r²SCAN can give a metal moments that are too large, or that the real one lacks, and can choose the wrong order."], "caution": "The crystal's structure or ground state is in some doubt; see the notes after the results.", "values": {"plasma_frequency_eV": 6.76, "rms_fermi_velocity_1e5_m_per_s": 5.09, "resistivity_times_mean_free_path_1e-16_ohm_m2": 6.03, "lowest_plasma_frequency_eV": 6.74, "highest_plasma_frequency_eV": 6.8, "resistivity_times_mean_free_path_along_best_axis_1e-16_ohm_m2": 5.88, "resistivity_times_mean_free_path_along_worst_axis_1e-16_ohm_m2": 6.1, "spin_polarisation_of_current_percent": -1}, "structure": {"cell": {"a": 6.149, "c": 6.137}, "sites": [["Ta", "2a", 0, 0, 0], ["V", "2b", 0, 0, 0.5], ["V", "8f", 0.25, 0.25, 0.25], ["Mo", "4c", 0, 0.5, 0]], "relaxed_in": "r²SCAN", "starting_structure": "a calculated one from the Alexandria database"}, "ground_state": {"method": "r²SCAN", "program": "dft", "energy_above_hull_meV_per_atom": 87, "magnetic_order": "ferromagnetic", "kind_of_order_is_decided_in_this_method": false}, "notes_on_the_results": {"notes": ["The plasma frequency is 6.74 eV in the ab plane and 6.80 along c, with a root mean square of 6.76.", "The resistivity times λ is 6.10 × 10⁻¹⁶ Ω m² in the ab plane and 5.88 along c, with a harmonic mean of 6.03.", "The mean plasma frequency is 4.76 eV for the majority spin and 4.79 eV for the minority spin, which add in squares. In these sums the two spins have 0.34 and 0.64 states per eV and atom, with root-mean-square velocities of 6.08 and 4.47 × 10⁵ m/s. With one relaxation time, the current's spin polarisation is 1%, in favour of the minority spin.", "The remaining notes are on the crystal's structure and ground state.", "The magnetic order is undecided, since the lowest states are too close to rank with confidence."]}, "run_times": {"this_property": ["r²SCAN single point with band energies, 5 runs (8 atoms, 768 k-points, spin-polarised): from 14 s (bands at 75 k-points) to 33 s (bands at 405 k-points) on 16 vCPUs (Intel Xeon), summing to 2.0 min.", "BoltzTraP2, band interpolation and Boltzmann transport, 3 runs (8 atoms, 19 bands): from 20 s (180 irreducible k-points) to 21 s (405 irreducible k-points) on 4 vCPUs (AMD EPYC), summing to 62 s.", "Together these used 37 vCPU-minutes."]}}